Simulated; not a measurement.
{"property": "XPS core-level shifts at a defect", "host": "monoclinic HfO₂", "formula": "HfO2", "space_group": "P2_1/c", "defect": "Si on a site of Hf next to an interstitial Li", "symbol": "Si_Hf–Li_i(+1)", "charge": 1, "series": ["Core-level shifts of Si in monoclinic HfO₂", "Core-level shifts of Li in monoclinic HfO₂", "Core-level shifts of the host's atoms around a guest on a site of Hf next to an interstitial Li in monoclinic HfO₂"], "method": "Every value is calculated by DFT, and not measured, in the plane-wave PAW program VASP 6.6.1. The cell has 144 sites, on a lattice from r²SCAN in our DFT code, with one mean-value k-point, a cutoff of 410 eV and the PAW files Hf_sv_GW, Li_GW, O and Si_GW. The start is the lowest state of this charge in an earlier search of many sites, shapes and spins, in r²SCAN and HSE06. Its relaxation is in the meta-GGA r²SCAN, as a closed shell. That state's bonds, charges and core levels are used to choose at most three atoms, within 5.5 Å of the defect. On that structure, r²SCAN, the screened hybrid HSE06 and the GGA PBEsol give each one's binding energy as the difference of two total energies (ΔSCF), without and with a whole core hole. Its electron leaves the cell, the valence electrons relax, and the atoms and the other core electrons are held. The hole has no spin, and there is no spin–orbit coupling. Such an energy holds a constant of the PAW file, so only its shift is given, from a reference in the same supercell. Our own code aligns each cell with the perfect one by its far atoms' core levels, and takes out the potential of a charged defect's images, as Kumagai and Oba's point charges (Phys. Rev. B 89, 195205) in the crystal's calculated static permittivity. Bader charges are from critic2, with the smooth valence density summed in the whole density's basins, so they can differ from all-electron ones. The warm-ups start from neutral atoms' density, which in a charged cell draws a harmless warning from VASP's mixer (BRMIX).", "definitions": "A positive shift is to a higher binding energy. It's that between two peaks of one sample, with one Fermi level, in the limit of few defects. A defect that moves the Fermi level also moves all the peaks together, which isn't counted. A charged defect's own potential is counted, with no screening by free carriers or by a nearby defect of the other sign. The initial-state part is from the Kohn–Sham core level in the ground state, and the screening part is the rest, which is negative where the electrons screen the hole better than at the reference. The final state is the one that an SCF with a closed shell reached, and there are no satellites, widths or intensities. Few atoms lie beside a dilute defect, so a shift doesn't show that its peak could be seen. A small v is a vacancy.", "lab_check": "This method missed its lab check, whose mark was a mean miss of 25%. On 36 shifts of a host's atom with one or two known bonds changed, r²SCAN's mean miss was 0.63 eV, or 56% of the measured shifts' mean size (59% in HSE06 and 52% in PBEsol). Of the 34 that were measured at 0.3 eV or more, it gave 33 the right sign and 1 almost no shift, but it gave the smaller shift of Si–H in silicon the wrong sign. All are lines of O, C, Si, Ge or As, so no metal's line was checked, and none was measured at a lone defect in a bulk crystal. They are of the same bond at a surface, at an interface or in a film, where its strain, screening and charge differ. Our shift was too large in 13 of the 14 where our defect was charged (mostly O–H), and too small in 15 of the 22 where it was neutral. On 6 shifts between two forms of a guest, mostly in heavily doped or implanted samples, r²SCAN's mean miss was 2.55 eV (89%), with every sign right. Most of that miss is from two shifts in SiO₂ between forms of opposite charge, which it made about 2.5 times too large.", "known_error": "In our tests in r²SCAN, a cell about twice as large moved 35 shifts at 16 charged defects by a mean 0.02 eV (1.5% of their mean size) and at most 0.08, and 12 shifts at 6 neutral ones by a mean 0.04 eV (6%) and at most 0.15, at a deep defect in silicon. A cutoff of 600 eV with harder PAW files for the light elements moved 20 shifts by a mean 0.01 eV (0.7%). Like atoms' core levels in the perfect cells differ by up to 0.04 eV, and mostly by under 0.01, so a shift of under 0.1 eV means little. Searching 61 defects again, with three times the random moves, found a lower state at 7 of their 183 stable charges (4%).", "notes": ["In our tests on a few gas molecules, the frozen core of this PAW file for Si made Si 2p shifts about 10% larger than all-electron ΔSCF's in PySCF with bonds to F or Cl, and about 20% with bonds to O."], "lines": [{"line": "Si 2p", "atom": "Si1", "which": "the defect's own Si", "neighbours_in_r²SCAN": "5 O at 1.67 to 1.84 Å and 1 Li at 2.43 Å", "Bader_charge_in_r²SCAN_e": 3.15, "against": "the line of Si_Hf(0) in the same crystal", "shift_eV": {"r²SCAN": 0.32, "HSE06": 0.34, "PBEsol": 0.29}, "agreement_between_methods": "The three methods agree on the sign. They span 0.05 eV, or 16% of their mean size.", "parts_in_r²SCAN_eV": {"initial_state": 0.51, "screening": -0.19}, "alignment_and_images_included_in_r²SCAN_eV": 0.19, "reference_sites_in_r²SCAN": [{"neighbours": "4 O at 1.64 to 1.73 Å", "Bader_charge_e": 3.15}]}, {"line": "Li 1s", "atom": "Li2", "which": "the defect's own Li", "neighbours_in_r²SCAN": "5 O at 1.90 to 2.08 Å, 1 Si at 2.43 Å and 1 Hf at 2.78 Å", "Bader_charge_in_r²SCAN_e": 0.84, "against": "the line of Li_Hf(-3) in the same crystal", "shift_eV": {"r²SCAN": 0.66, "HSE06": 0.63, "PBEsol": 0.56}, "agreement_between_methods": "The three methods agree on the sign. They span 0.10 eV, or 16% of their mean size.", "parts_in_r²SCAN_eV": {"initial_state": 1.22, "screening": -0.56}, "alignment_and_images_included_in_r²SCAN_eV": 0.84, "reference_sites_in_r²SCAN": [{"neighbours": "6 O at 1.94 to 2.52 Å", "Bader_charge_e": 0.89}]}, {"line": "O 1s", "atom": "O6", "which": "the O whose bonds the defect changes most, or one of several such, which is on or near a site of its own, 1.8 Å from the nearest part of the defect", "neighbours_in_r²SCAN": "1 Si at 1.80 Å, 1 Li at 1.99 Å and 2 Hf at 2.30 to 2.34 Å", "Bader_charge_in_r²SCAN_e": -1.5, "against": "the line of O on the same kind of site in the perfect crystal", "shift_eV": {"r²SCAN": 0.56, "HSE06": 0.55, "PBEsol": 0.5}, "shift_from_the_mean_line_of_all_its_sites_eV": {"r²SCAN": 0.31, "HSE06": 0.29, "PBEsol": 0.26}, "agreement_between_methods": "The three methods agree on the sign. They span 0.06 eV, or 11% of their mean size.", "parts_in_r²SCAN_eV": {"initial_state": 0.45, "screening": 0.11}, "alignment_and_images_included_in_r²SCAN_eV": 0.12, "reference_sites_in_r²SCAN": [{"share": 0.5, "neighbours": "4 Hf at 2.14 to 2.25 Å", "Bader_charge_e": -1.35, "shift_from_the_mean_eV": 0.24}, {"is_this_atom's": true, "share": 0.5, "neighbours": "3 Hf at 2.04 to 2.14 Å", "Bader_charge_e": -1.29, "shift_from_the_mean_eV": -0.24}]}], "structure_in_r²SCAN": {"shape": "One Si lies 0.64 Å from a 7-fold site of Hf, with 5 O at 1.67 to 1.84 Å and 1 Li at 2.43 Å. One Li lies between the sites, with 5 O at 1.90 to 2.08 Å, 1 Si at 2.43 Å and 1 Hf at 2.78 Å. Those two atoms are 2.43 Å apart.", "largest_force_eV_per_Å": 0.03, "triplet_above_the_closed_shell_at_this_structure_and_k_point_eV": 4.61, "nearest_and_most_shifted_atoms": {"columns": "atom, x, y and z (Å from the defect's middle), Bader charge (e), and initial-state shift (eV; Hf 4f, Li 1s, O 1s and Si 2p) from its own site in the perfect crystal, or for one of the defect's own atoms from its reference", "rows": ["Si1 -0.432 0.262 1.103 +3.15 +0.51", "Li2 0.432 -0.262 -1.103 +0.84 +1.22", "O3 0.181 0.833 2.545 -1.46 +0.71", "O4 0.949 -0.815 0.832 -1.48 +0.53", "O5 -1.915 1.236 1.391 -1.47 +0.45", "O6 0.315 1.420 -0.052 -1.50 +0.45", "O7 -1.471 -1.152 1.647 -1.46 +0.46", "O8 1.495 -1.677 -1.789 -1.33 +0.37", "O9 -1.246 -1.245 -1.037 -1.36 -0.24", "O10 0.941 0.769 -2.738 -1.34 +0.28", "Hf11 2.780 -0.238 -2.591 +2.64 +0.23", "Hf12 -0.218 -2.843 -2.153 +2.64 +0.13", "Hf13 -0.288 2.328 -2.123 +2.64 +0.13", "O14 -1.935 1.379 -1.351 -1.29 -0.55", "Hf15 1.947 -0.256 2.741 +2.64 +0.17", "O16 -0.818 -1.381 -3.587 -1.35 +0.07", "Hf17 2.246 -2.393 0.068 +2.67 +0.50", "Hf18 2.211 2.722 0.092 +2.66 +0.54"]}, "references": {"Li_Hf(-3)": "One Li lies on a 7-fold site of Hf, with 6 O at 1.94 to 2.52 Å.", "Si_Hf(0)": "One Si lies 0.52 Å from a 7-fold site of Hf, with 4 O at 1.64 to 1.73 Å."}, "primitive_cell_Å": ["5.1136 0.0000 -0.0068", "0.0000 5.1816 0.0000", "-0.8647 0.0000 5.2237"], "supercell_matrix": [[-1, 2, -1], [1, 2, 1], [2, -1, -1]], "nearest_image_Å": 12.4}, "run_times": ["r²SCAN relaxation in VASP, with core levels and a triplet's single point, 3 runs (144 to 145 atoms): 533 to 727 s each on 16 vCPUs (AMD EPYC, Intel Xeon).", "r²SCAN relaxation of the perfect cell in VASP, with core levels and Bader charges (144 atoms): 341 s on 16 vCPUs (AMD EPYC).", "r²SCAN single point in VASP, and its Bader charges in critic2, 4 runs (144 to 145 atoms): 196 to 274 s each on 16 vCPUs (AMD EPYC, Intel Xeon).", "r²SCAN single points without a core hole and with each, in VASP, from a semilocal warm-up, 4 runs (144 to 145 atoms): 379 to 967 s each on 16 vCPUs (AMD EPYC).", "HSE06 single point without a core hole, in VASP, from a semilocal warm-up, 4 runs (144 to 145 atoms): 1,096 to 2,164 s each on 16 vCPUs (AMD EPYC, Intel Xeon).", "HSE06 single point with a core hole, in VASP, from a semilocal warm-up, 7 runs (144 to 145 atoms): 1,099 to 2,163 s each on 16 vCPUs (AMD EPYC, Intel Xeon).", "PBEsol single points without a core hole and with each, in VASP, from a semilocal warm-up, 4 runs (144 to 145 atoms): 199 to 684 s each on 16 vCPUs (AMD EPYC).", "PBEsol single point without a core hole, in VASP, from a semilocal warm-up (144 atoms): 222 s on 16 vCPUs (AMD EPYC)."]}